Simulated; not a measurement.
{"formula": "BiSb3S6", "space_group": "P2_1/m", "property": "Bader charges", "method": {"name": "r²SCAN+rVV10, with Bader's analysis of the density", "program": "our DFT code", "known_error": "In our tests on over 100 crystals, our DFT code's and VASP's mean charges of an element differed by 0.01 e in the median, and by about 0.3 e at most, in perchlorates, where our DFT code's match a calculation with all the electrons."}, "notes": ["Sites are numbered by element in the order of the structure's list, and are given only where an element's atoms differ by 0.05 e or more.", "A Bader charge is not an oxidation state: in a salt it's usually smaller, and in an alloy it also counts how the atoms share the space.", "Our own script averages the atoms' charges, and gives any maximum of the density on a bond between two like atoms of a non-metal or metalloid to those atoms.", "The values leave out spin–orbit coupling.", "The remaining notes are on the crystal's structure and ground state.", "Without spin–orbit coupling, a narrow gap in r²SCAN+rVV10 of a compound of Sb, Te, Hg or Tl can be too wide as well as too narrow.", "With spin–orbit coupling a gap in r²SCAN+rVV10 is usually too narrow, so it needn't be nearer the real one than the gap without."], "values": {"mean_charges_e": {"Bi": 1.42, "Sb": 1.26, "S": -0.87}, "charges_of_unlike_sites_e": {"S1": -0.81, "S2": -0.83, "S3": -0.85, "S4": -0.9, "S5": -0.9, "S6": -0.92}, "mean_basin_volumes_Å3": {"Bi": 20.6, "Sb": 23.1, "S": 26.6}}, "structure": {"cell": {"a": 11.315, "b": 3.868, "c": 11.591, "beta": 100.22}, "sites": [["Bi", "2e", 0.1803, 0.25, 0.0144], ["Sb", "2e", 0.3419, 0.25, 0.4113], ["Sb", "2e", 0.5783, 0.25, 0.1589], ["Sb", "2e", 0.9665, 0.25, 0.6916], ["S", "2e", 0.1245, 0.25, 0.4525], ["S", "2e", 0.2714, 0.25, 0.7945], ["S", "2e", 0.62, 0.25, 0.4437], ["S", "2e", 0.6158, 0.25, 0.9572], ["S", "2e", 0.7844, 0.25, 0.775], ["S", "2e", 0.9592, 0.25, 0.1152]], "relaxed_in": "r²SCAN+rVV10", "starting_structure": "a calculated one from the Alexandria database"}, "ground_state": {"method": "r²SCAN+rVV10", "program": "our DFT code", "energy_above_hull_meV_per_atom": 22, "magnetic_order": "none"}, "run_times": {"this_property": ["Our DFT code, r²SCAN+rVV10 single point with Bader charges (20 atoms, 90 k-points): 17 s on 16 vCPUs (AMD EPYC)."]}}